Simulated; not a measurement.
{"material": "amorphous SiO₂/largely crystalline HfO₂ with an oxide layer of 75% Sr and 25% La", "family": "dipole layers between amorphous silica and largely crystalline hafnia", "design": {"dopant": "La", "codopant": "Sr", "share": 75}, "added_cations_1e14_per_cm2": {"La": 1.81, "Sr": 5.44}, "method": "Learned potentials made this structure. NEP89 quenched the two films, and PET-MAD relaxed them, and then, with every mass set to 25 u, melted the middle of the stack at 5000 K, held it at 3200 K for 4.5 ps, cooled it to 1400 K in 9 ps and then to 100 K, and relaxed it. r²SCAN at 500 eV (PAW, Γ point, dipole correction) then relaxed it for up to 12 steps, towards 0.12 eV/Å. Atoms tagged 0 stayed where the potentials put them, and those tagged 2 moved as one body. The undoped stacks' and crystalline oxides' values were calculated beforehand in the DFT code, with the same PAW files. A threshold shift is the vacuum step of a blank, which is the same stack with a layer of HfO₂, less this stack's.", "check_against_measurements": "This method missed its check: for six elements, differences between mean shifts were 0.32 V off, where 0.25 was allowed and predicting no change gives 0.44. That supports a large change's direction, and not its size. The other quantities are unchecked. Measured with Sr alone, in other stacks: the most negative of five caps of unknown dose (Kirsch et al., Applied Physics Letters, 2008), whose shifts were 0.25 to 0.6 V in size (Sivasubramani et al., VLSI Symposium 2007).", "limits": "There is no silicon channel, gate metal or fixed charge, and the layer was put at the interface by hand. The potentials have no explicit long-range electrostatics. PET-MAD's energies favour large dipoles more than r²SCAN's do, so it probably exaggerates differences between layers. The slab's free faces can set its gap. The melt's height is fixed by an assumed volume for each oxide, which the added thickness mostly repeats.", "note": "This is one small glass. Its step scatters from glass to glass by 0.6 to 1.2 V, depending on the layer, so only the mean of many is a prediction. A state's shares are as the DFT code divides it among the atoms, and another division would give other shares.", "zero_of_the_shifts": "The blank only adds HfO₂ to HfO₂, which should shift nothing, yet its vacuum step lies 0.26 ± 0.05 V from that of the stack with no layer, for an unknown cause. So the zero of these shifts is unsure by about that much, and those from the blank were mostly more negative than the measured ones.", "threshold_shift_of_all_cells_V": {"mean": -1.017, "standard_error": 0.077, "cells": 128, "mean_from_the_stack_with_no_layer": -0.752}, "r2SCAN": {"vacuum_step_hafnia_less_silica_eV": -1.178, "slab_gap_eV": 4.443, "highest_filled_state_shares": {"Si": 0.0, "O": 0.94, "Hf": 0.03, "Sr": 0.02, "La": 0.02}, "lowest_empty_state_shares": {"Si": 0.0, "O": 0.41, "Hf": 0.58, "Sr": 0.01, "La": 0.0}, "threshold_shift_V": -0.605, "largest_force_left_eV_per_angstrom": 0.116, "dopants": {"La": {"effective_coordination_number": 5.45, "oxygen_bond_angstrom": 2.388, "share_of_its_oxygens_on_Si": 0.36, "share_of_its_oxygens_on_Hf": 0.64}, "Sr": {"effective_coordination_number": 4.69, "oxygen_bond_angstrom": 2.508, "share_of_its_oxygens_on_Si": 0.63, "share_of_its_oxygens_on_Hf": 0.37}}, "Si_O_Si_bridges": 44, "oxygens_on_one_Si": 9, "O_O_bonds": 0}, "structure_from_the_learned_potentials": {"cell_angstrom": [10.5, 10.5, 29.0], "elements": "Si Si Si O O Si O Si O O O O O Si O Si O Si O O O Si O O Si O O O O O Si Si Si O Si Si O Si O O O O Si O Si O O O O O Si Si O O O Si Si O O O Si O O Si O O O O O O O O O O Hf O Hf Hf Hf O O Hf O O O O O O Hf Hf O Hf Hf O O Hf Hf O O Hf Hf Hf O O O Hf O Hf O Hf Hf O O O O O Hf O O Hf O O O O O O O O O O Hf O O O O O Hf O O Hf O O O Hf O O O Sr O Sr O O Sr La La Sr O O Sr Sr O", "tags": "01111111100001010101110111110010001100111110011111000000000100001001011121112222112112211221212212122121211122121112112211112121121122212122222111111111111111111", "positions_angstrom": [[6.223, 4.49, 6.468], [5.427, 4.691, 9.227], [8.744, 2.261, 10.857], [4.305, 2.384, 12.437], [9.272, 6.788, 12.945], [2.604, 5.307, 9.865], [1.093, 4.719, 9.48], [9.001, 7.745, 11.696], [10.466, 7.932, 10.948], [4.187, 0.811, 5.818], [7.568, 8.087, 5.919], [6.368, 3.982, 7.996], [7.666, 4.291, 5.72], [6.397, 10.047, 15.51], [9.73, 7.758, 7.4], [4.605, 0.861, 11.958], [4.166, 2.169, 8.012], [0.051, 1.598, 13.034], [9.373, 4.705, 7.655], [9.494, 1.282, 14.239], [1.078, 0.315, 13.115], [2.14, 9.677, 12.606], [4.89, 8.663, 6.273], [1.963, 8.562, 13.736], [6.614, 9.179, 12.458], [8.102, 7.165, 10.476], [5.969, 7.799, 11.844], [6.589, 9.335, 10.313], [3.679, 10.112, 8.111], [10.27, 10.38, 7.128], [7.305, 10.386, 9.307], [9.988, 9.17, 8.142], [6.169, 7.696, 6.728], [6.127, 0.39, 8.293], [6.539, 7.591, 10.077], [4.527, 3.94, 11.888], [9.416, 6.224, 5.371], [9.2, 7.764, 5.866], [9.484, 3.346, 9.853], [3.066, 4.647, 11.326], [6.241, 1.108, 15.107], [8.302, 9.125, 12.325], [1.338, 8.255, 10.138], [8.571, 9.499, 8.819], [10.389, 3.931, 8.667], [5.852, 6.088, 9.898], [7.81, 1.25, 10.034], [5.404, 3.698, 10.527], [2.246, 6.902, 9.981], [9.956, 1.402, 11.524], [9.216, 4.729, 6.024], [3.746, 9.859, 6.491], [6.428, 7.874, 8.352], [5.076, 3.48, 5.863], [2.205, 9.547, 5.951], [0.645, 10.102, 5.795], [0.906, 2.618, 6.125], [0.977, 9.071, 8.762], [0.717, 1.18, 5.323], [3.806, 4.951, 8.832], [3.995, 2.358, 6.392], [5.842, 6.102, 6.43], [2.51, 2.918, 6.0], [4.596, 0.791, 8.774], [4.362, 0.834, 10.36], [0.59, 2.769, 7.745], [10.373, 3.712, 5.449], [2.148, 9.3, 11.053], [10.183, 8.895, 5.1], [6.45, 9.024, 14.172], [6.062, 0.254, 12.335], [5.003, 4.688, 13.221], [9.774, 4.556, 22.078], [6.195, 0.838, 18.253], [7.826, 4.786, 18.07], [6.11, 3.519, 18.19], [1.025, 0.422, 22.371], [6.274, 8.33, 23.468], [2.77, 3.083, 23.47], [6.274, 9.804, 22.079], [4.535, 3.225, 20.035], [9.752, 1.949, 19.819], [6.273, 1.831, 21.885], [2.8, 1.807, 15.386], [4.486, 8.452, 20.056], [4.522, 1.787, 23.843], [1.024, 1.792, 23.843], [4.521, 0.69, 20.246], [6.301, 2.154, 19.758], [9.774, 3.085, 23.47], [2.775, 9.806, 22.085], [9.728, 7.174, 19.739], [6.271, 3.082, 23.47], [9.728, 5.703, 18.251], [1.024, 7.04, 23.844], [9.777, 8.334, 23.472], [4.58, 9.887, 18.619], [2.774, 1.834, 21.885], [0.674, 3.068, 13.283], [4.523, 0.42, 22.37], [4.521, 5.668, 22.364], [8.009, 9.855, 18.486], [6.277, 7.08, 21.881], [4.556, 5.955, 20.202], [8.02, 1.787, 23.842], [0.879, 9.816, 18.452], [6.291, 8.775, 18.371], [2.83, 2.096, 19.699], [8.025, 7.037, 23.837], [1.023, 5.673, 22.368], [6.311, 7.325, 19.801], [1.02, 4.234, 23.897], [8.233, 3.18, 19.378], [1.092, 0.671, 20.132], [2.8, 6.124, 18.206], [4.522, 4.228, 23.891], [1.187, 4.83, 18.221], [1.045, 5.914, 20.202], [9.78, 1.836, 21.887], [2.774, 8.332, 23.47], [2.76, 8.894, 18.174], [0.777, 3.136, 19.326], [9.706, 8.646, 18.173], [7.989, 0.688, 20.212], [8.022, 4.229, 23.893], [7.945, 5.914, 20.17], [9.776, 9.806, 22.084], [7.78, 9.758, 16.329], [4.467, 4.583, 16.303], [6.273, 4.554, 22.078], [2.729, 7.394, 19.78], [9.728, 0.776, 18.202], [4.525, 7.035, 23.837], [2.772, 7.083, 21.883], [9.784, 7.086, 21.884], [0.837, 10.064, 16.405], [8.022, 5.668, 22.366], [8.078, 8.444, 20.026], [2.77, 4.556, 22.082], [8.023, 0.418, 22.37], [4.526, 9.477, 23.895], [8.022, 9.478, 23.896], [1.026, 9.482, 23.9], [4.492, 4.81, 18.484], [6.248, 6.109, 18.087], [0.959, 4.342, 16.367], [3.593, 10.411, 12.824], [5.998, 6.016, 15.171], [8.168, 3.231, 11.984], [0.381, 2.035, 16.206], [5.002, 9.742, 16.355], [0.956, 8.406, 19.944], [2.601, 4.134, 14.586], [4.712, 2.238, 16.55], [2.842, 9.989, 15.471], [7.542, 2.832, 14.202], [2.912, 3.538, 18.224], [7.74, 4.497, 16.118], [9.65, 9.232, 14.692], [10.124, 4.816, 11.924], [3.144, 0.913, 18.086]]}, "structure_after_r2SCAN": {"cell_angstrom": [10.5, 10.5, 29.0], "elements": "Si Si Si O O Si O Si O O O O O Si O Si O Si O O O Si O O Si O O O O O Si Si Si O Si Si O Si O O O O Si O Si O O O O O Si Si O O O Si Si O O O Si O O Si O O O O O O O O O O Hf O Hf Hf Hf O O Hf O O O O O O Hf Hf O Hf Hf O O Hf Hf O O Hf Hf Hf O O O Hf O Hf O Hf Hf O O O O O Hf O O Hf O O O O O O O O O O Hf O O O O O Hf O O Hf O O O Hf O O O Sr O Sr O O Sr La La Sr O O Sr Sr O", "tags": "01111111100001010101110111110010001100111110011111000000000100001001011121112222112112211221212212122121211122121112112211112121121122212122222111111111111111111", "positions_angstrom": [[6.223, 4.49, 6.468], [5.415, 4.63, 9.204], [8.773, 2.211, 10.818], [4.288, 2.332, 12.422], [9.308, 6.753, 12.859], [2.617, 5.25, 9.813], [1.09, 4.7, 9.473], [9.046, 7.677, 11.577], [10.535, 7.846, 10.88], [4.187, 0.811, 5.818], [7.568, 8.087, 5.919], [6.368, 3.982, 7.996], [7.666, 4.291, 5.72], [6.414, 9.737, 15.329], [9.73, 7.758, 7.4], [4.629, 0.811, 11.94], [4.166, 2.169, 8.012], [0.086, 1.361, 12.886], [9.373, 4.705, 7.655], [9.549, 1.022, 14.1], [1.081, 0.059, 12.929], [2.236, 9.515, 12.462], [4.89, 8.663, 6.273], [2.086, 8.313, 13.5], [6.647, 9.132, 12.245], [8.138, 7.109, 10.365], [5.972, 7.72, 11.69], [6.627, 9.333, 10.319], [3.679, 10.112, 8.111], [10.27, 10.38, 7.128], [7.311, 10.395, 9.297], [9.988, 9.17, 8.142], [6.169, 7.696, 6.728], [6.127, 0.39, 8.293], [6.548, 7.518, 10.03], [4.518, 3.882, 11.834], [9.416, 6.224, 5.371], [9.2, 7.764, 5.866], [9.506, 3.325, 9.851], [3.06, 4.58, 11.269], [6.285, 0.817, 15.026], [8.351, 9.062, 12.176], [1.395, 8.182, 10.059], [8.571, 9.499, 8.819], [10.389, 3.931, 8.667], [5.867, 6.022, 9.823], [7.772, 1.284, 9.982], [5.406, 3.627, 10.492], [2.303, 6.847, 9.848], [9.946, 1.245, 11.387], [9.216, 4.729, 6.024], [3.746, 9.859, 6.491], [6.428, 7.874, 8.352], [5.076, 3.48, 5.863], [2.205, 9.547, 5.951], [0.645, 10.102, 5.795], [0.906, 2.618, 6.125], [0.977, 9.071, 8.762], [0.717, 1.18, 5.323], [3.81, 4.874, 8.781], [3.995, 2.358, 6.392], [5.842, 6.102, 6.43], [2.51, 2.918, 6.0], [4.596, 0.791, 8.774], [4.358, 0.817, 10.349], [0.59, 2.769, 7.745], [10.373, 3.712, 5.449], [2.297, 9.195, 10.907], [10.183, 8.895, 5.1], [6.485, 8.843, 13.941], [6.105, 0.237, 12.282], [4.982, 4.647, 13.143], [9.751, 4.114, 21.842], [6.173, 0.428, 18.048], [7.812, 4.388, 17.902], [6.117, 3.123, 18.003], [1.002, -0.021, 22.135], [6.251, 7.887, 23.232], [2.747, 2.641, 23.234], [6.251, 9.361, 21.843], [4.513, 2.778, 19.796], [9.733, 1.51, 19.593], [6.25, 1.389, 21.649], [2.767, 1.422, 15.218], [4.465, 8.028, 19.836], [4.499, 1.344, 23.607], [1.001, 1.349, 23.607], [4.487, 0.254, 20.022], [6.299, 1.735, 19.538], [9.75, 2.643, 23.234], [2.752, 9.364, 21.848], [9.715, 6.751, 19.51], [6.248, 2.64, 23.234], [9.72, 5.291, 18.043], [1.001, 6.597, 23.608], [9.754, 7.892, 23.236], [4.566, 9.467, 18.409], [2.751, 1.391, 21.649], [0.733, 2.817, 13.126], [4.5, -0.023, 22.134], [4.498, 5.226, 22.128], [7.999, 9.43, 18.278], [6.254, 6.638, 21.645], [4.527, 5.53, 19.981], [7.996, 1.344, 23.605], [0.85, 9.382, 18.245], [6.273, 8.362, 18.157], [2.803, 1.665, 19.469], [8.002, 6.594, 23.601], [1.0, 5.23, 22.131], [6.283, 6.909, 19.576], [0.997, 3.791, 23.661], [8.234, 2.748, 19.161], [1.069, 0.242, 19.906], [2.792, 5.716, 17.966], [4.499, 3.785, 23.655], [1.174, 4.426, 17.996], [1.042, 5.474, 19.969], [9.757, 1.393, 21.651], [2.751, 7.89, 23.234], [2.742, 8.474, 17.953], [0.728, 2.684, 19.015], [9.687, 8.208, 17.952], [7.971, 0.256, 19.987], [7.999, 3.787, 23.657], [7.914, 5.479, 19.934], [9.753, 9.364, 21.847], [7.775, 9.376, 16.148], [4.478, 4.186, 16.128], [6.25, 4.111, 21.842], [2.717, 6.967, 19.55], [9.698, 0.335, 17.983], [4.502, 6.592, 23.601], [2.749, 6.641, 21.647], [9.761, 6.643, 21.648], [0.808, 9.655, 16.218], [7.999, 5.226, 22.13], [8.06, 8.009, 19.808], [2.748, 4.113, 21.846], [8.0, -0.024, 22.134], [4.503, 9.034, 23.659], [7.999, 9.036, 23.66], [1.003, 9.039, 23.664], [4.474, 4.387, 18.271], [6.219, 5.709, 17.87], [0.941, 3.988, 16.138], [3.644, 10.306, 12.759], [5.998, 5.722, 15.11], [8.241, 3.151, 11.988], [0.43, 1.652, 16.072], [5.022, 9.365, 16.146], [0.938, 7.971, 19.729], [2.635, 3.777, 14.418], [4.679, 1.842, 16.375], [2.835, 9.585, 15.336], [7.613, 2.521, 14.141], [2.885, 3.123, 18.011], [7.763, 4.195, 15.95], [9.63, 8.919, 14.509], [10.168, 4.705, 11.976], [3.117, 0.488, 17.864]]}, "run_times": ["melt and quench of 2 cells with the learned potential PET-MAD, 64 runs (161 atoms): 2,054 to 5,359 s each on 4 vCPUs (AMD EPYC, Intel Xeon).", "r²SCAN relaxation, 128 runs (161 atoms): 134 to 1,491 s each on 16 vCPUs (AMD EPYC, Intel Xeon).", "HSE06 single point, 4 runs (161 atoms): 350 to 534 s each on 16 vCPUs (AMD EPYC)."]}